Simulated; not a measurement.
{"formula": "La3Sn5", "space_group": "Cmcm", "property": "Mössbauer parameters", "of": {"nucleus": "119Sn"}, "method": {"name": "r²SCAN", "program": "dft", "known_error": "In our tests its isomer shifts missed 27 measured ones by 0.12 mm/s on average, and its splittings were typically a quarter off, and too large for tin(II)."}, "notes": ["The parameters are for atoms at rest. Velocities are for the γ ray of 23.87 keV. The splitting has the sign of eQVzz, for the excited level's tabulated quadrupole moment Q of −132 mb (Stone, IAEA, INDC(NDS)-0833, 2021). A site's number counts its element's sites in the structure's order.", "The isomer shift is against CaSnO₃ or SnO₂, from the density at the nucleus by a straight line that is fitted to the measured shifts of 27 sites. How well it ranks similar crystals hasn't been tested.", "Spin–orbit coupling is left out, which can move the gradients at and beside Sn. In our tests it moved some heavy elements' by next to nothing, and Bi's in Bi₂Se₃ by over half.", "Where the asymmetry is near 1, the signs and Vzz's axis say little.", "The remaining notes are on the crystal's structure and ground state.", "A real form can lie above another if it is made at high pressure or temperature. DFT can also misrank two forms, as r²SCAN puts rutile above anatase, and hcp Co above bcc."], "caution": "The crystal's structure or ground state is in some doubt; see the notes after the results.", "values": {"sites": {"Sn1": {"isomer_shift_mm_per_s": 2.19, "quadrupole_splitting_mm_per_s": 1.15, "Vzz_1e21_V_per_m2": -13.5, "asymmetry": 0.46, "Vzz_axis": "along c"}, "Sn2": {"isomer_shift_mm_per_s": 2.14, "quadrupole_splitting_mm_per_s": -1.5, "Vzz_1e21_V_per_m2": 16.3, "asymmetry": 0.84, "Vzz_axis": "towards a neighbouring Sn"}, "Sn3": {"isomer_shift_mm_per_s": 2.12, "quadrupole_splitting_mm_per_s": -0.78, "Vzz_1e21_V_per_m2": 8.56, "asymmetry": 0.82, "Vzz_axis": "at 22° to its shortest bond (to Sn)"}}, "mean_isomer_shift_mm_per_s": 2.14}, "structure": {"cell": {"a": 10.471, "b": 8.401, "c": 10.693}, "sites": [["La", "4c", 0, 0.1403, 0.25], ["La", "8e", 0.2983, 0, 0], ["Sn", "4c", 0, 0.5314, 0.25], ["Sn", "8f", 0, 0.1803, 0.5496], ["Sn", "8g", 0.2073, 0.7851, 0.25]], "relaxed_in": "r²SCAN", "starting_structure": "a calculated one from the Materials Project"}, "ground_state": {"method": "r²SCAN", "program": "dft", "energy_above_hull_meV_per_atom": 7, "magnetic_order": "none"}, "notes_on_the_results": {"notes": ["By Löwdin's projections, Sn1's valence shell holds 1.43 s and 2.70 p electrons, of which the p orbital along the axis of Vzz holds 1.01 electrons, and the two across it 0.84 each on average; Sn2's valence shell holds 1.41 s and 2.70 p electrons, of which the p orbital along the axis of Vzz holds 0.76 electrons, and the two across it 0.97 each on average; Sn3's valence shell holds 1.42 s and 2.75 p electrons, of which the p orbital along the axis of Vzz holds 0.83 electrons, and the two across it 0.96 each on average. These counts move charge from anions to cations, so they compare only between sites with like neighbours, and to about 0.03 electron. In our tests such counts followed large changes of a gradient, but not always those of about 10%. In a few test crystals an s electron was worth about +3.6 mm/s of shift, and a p electron −0.4.", "The remaining notes are on the crystal's structure and ground state.", "The crystal lies 7 meV per atom above another structure of this formula, one built by analogy with a form of La₃Ge₅, in space group Fdd2."]}, "run_times": {"this_property": ["r²SCAN single point with electric field gradients, 2 runs (16 atoms): 14 s (192 k-points) and 24 s (384 k-points) on 16 vCPUs (AMD EPYC).", "r²SCAN single point (16 atoms, 192 k-points): 23 s on 16 vCPUs (AMD EPYC).", "Together these used 16 vCPU-minutes."]}}